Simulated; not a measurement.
{"formula": "HfRhGe", "space_group": "Pnma", "property": "optical response and colour of a metal", "method": {"name": "r²SCAN", "program": "dft", "known_error": "In our tests on 21 metals, its reflectance near 633 nm missed the measured one by 4 percentage points in the median, but by 19 to 28 in copper, TiN and AuAl₂, and in an earlier test by 38 in VN."}, "notes": ["The spectrum is that of independent particles, without local fields or spin–orbit coupling. The free electrons' damping isn't calculated, but taken as 0.1 eV. The transitions between bands are smeared by 0.1 eV, and their lifetimes, which would smooth peaks and dips, are left out.", "A reflectance is a flat surface's at normal incidence, and the colour is that of its mirror reflection in daylight. They and ε are means over polarisations. The film is free-standing and has that mean ε, and the sunlight is AM1.5G. The sphere is far smaller than the wavelength, and a value for a range is a mean over photon energy.", "The lowest plasmon is taken as the first energy at which ε₁ rises through zero with an ε₂ under 2, or under 5 if that zero is sharp. The strongest peak of energy loss can lie far higher. Over 8 eV ε₁ often grazes zero, so the plasmon can be many eV wide, and another zero could have counted. Its energy hasn't been tested against measurement."], "values": {"unscreened_plasma_energy_of_free_electrons_eV": 3.03, "least_unscreened_plasma_energy_over_polarisations_eV": 2.66, "polarisation_of_plasmon_and_onset": "along c", "lowest_plasmon_eV": 20.32, "interband_onset_eV": null, "reflectance_percent": {"450 nm": 47, "550 nm": 50, "633 nm": 53, "650 nm": 54}, "permittivity_at_633_nm": {"ε1": 6.1, "ε2": 22}, "interband_ε2": {"0.5 eV": 21, "0.75 eV": 16, "1 eV": 21, "1.25 eV": 29, "1.5 eV": 26, "2 eV": 22, "3 eV": 16, "5 eV": 9.4}, "colour_CIELAB": {"L*": 76, "a*": 4, "b*": 4, "C*": 6}, "sunlight_absorbed_by_an_opaque_piece_percent": 49, "daylight_through_a_10_nm_film_percent": 25, "width_of_hyperbolic_range_eV": 0.0, "absorption_of_a_small_sphere_in_water_um2_per_um3": {"400 to 700 nm": 13, "700 to 1350 nm": 3.9}, "mean_interband_ε2_from_800_to_2500_nm": 22}, "structure": {"cell": {"a": 6.544, "b": 3.966, "c": 7.556}, "sites": [["Hf", "4c", 0.024, 0.25, 0.1914], ["Rh", "4c", 0.1467, 0.25, 0.5671], ["Ge", "4c", 0.2637, 0.25, 0.8844]], "relaxed_in": "r²SCAN", "starting_structure": "a calculated one from the Materials Project"}, "ground_state": {"method": "r²SCAN", "program": "dft", "energy_above_hull_meV_per_atom": 0, "magnetic_order": "none"}, "notes_on_the_results": {"notes": ["The free electrons' plasma energy is 3.03 eV (2.7 along a, 3.1 along b and 3.3 along c). The plasmon is given for light polarised along c, where the crystal conducts best. That polarisation's ε₁ first rises through zero at 0.73 eV, but with an ε₂ of 13 that is too damped to count as a plasmon. The lowest zero that is sharp, or has little loss, is the plasmon at 20.32 eV.", "Up to 8 eV, the mean ε₂ of the transitions between bands has a local peak of 30 at 1.3 eV. For light polarised along c, the ε₂ of the transitions between bands is already over 1 at 0.3 eV, the lowest energy that is looked at, so no onset is given. A clear window, in which it stays under 1 just above the plasmon, is looked for only where the plasmon lies under 5 eV.", "At 633 nm, by axis, ε is −0.48 + 22i along a, 2.7 + 22i along b and 16 + 23i along c. Depending on the polarisation, it reflects 56% along a, 53% along b and 51% along c, a contrast of 4 points by the unrounded values.", "The absorption of a small sphere of it in water has no strong, clear peak between 0.5 and 5 eV, but rises to 46 μm² per μm³ by 5 eV. The sphere's plasmon needs ε₁ near −3.5 and a small ε₂.", "From 6.96 eV to 7.80 eV, ε₁ is negative for one polarisation and positive for another, and that is the widest of several such stretches. But to count as hyperbolic it has to be larger in size than ε₂ in both, and no such range is 0.05 eV wide. Within that stretch it comes nearest at 7.64 eV, where ε is −0.23 + 7.3i along a, −1.5 + 7.0i along b and 0.55 + 8.0i along c."]}, "run_times": {"this_property": ["r²SCAN single point with independent-particle optics (12 atoms, 320 k-points, 99 empty bands): 56 min on 4 vCPUs (AMD EPYC)."]}}